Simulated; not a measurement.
{"formula": "MgGeO3", "space_group": "Cmcm", "property": "lattice thermal conductivity", "of": {"temperature_K": 600}, "method": {"name": "the phonons' Boltzmann equation with three-phonon, four-phonon and isotope scattering, and wave-like tunnelling between branches, on forces from r²SCAN", "program": "The DFT code, phono3py 4.13 and FourPhonon 1.3, with our own scripts for the force constants", "known_error": "In our tests near 300 K, some in PBEsol, crystals that were too anharmonic for this method or had imaginary modes came out at 0.3 to 4 times the measured value."}, "notes": ["The crystal is taken as perfectly ordered, and any mixing of its elements on one kind of site, as in a solid solution, would usually lower the conductivity, and greatly if their masses differ widely.", "An element's sites are numbered in the order in which the structure lists them.", "Wavevectors q are in the reciprocal axes of the conventional cell. After ≡ comes the shortest equivalent one.", "The remaining notes are on the crystal's structure and ground state.", "The gap in r²SCAN is typically 20 to 30% too narrow, by our tests."], "caution": "Some of these results are doubtful; see the notes after them.", "structure": {"cell": {"a": 2.809, "b": 9.342, "c": 6.931}, "sites": [["Mg", "4c", 0, 0.26, 0.25], ["Ge", "4a", 0, 0, 0], ["O", "4c", 0, 0.9169, 0.25], ["O", "8f", 0, 0.3691, 0.5599]], "relaxed_in": "r²SCAN", "starting_structure": "a calculated one from the Materials Project"}, "values": {"conductivity_W_per_m_K": null}, "ground_state": {"method": "r²SCAN", "program": "dft", "energy_above_hull_meV_per_atom": 140, "magnetic_order": "none"}, "notes_on_the_results": {"notes": ["The conductivity isn't settled, since at 600 K the calculated widths of its phonons are on average 10.7% of their frequencies, and we trust this perturbation theory only up to 8%. Without four-phonon scattering, whose calculated rates are unsure once they are so high, the mean width would be 5.9%. The fitted force constants give no imaginary phonon.", "The solution itself came to 3.24 W/(m K), as a mean over directions. That and the figures below may be far off, and count as no values. In our tests, crystals that were too anharmonic mostly came out at 0.4 to 0.9 times their measured conductivities, but CuI at 4 times. The force constants were fitted to the forces in 128 randomly displaced supercells, with Born charges found by perturbation theory with r²SCAN.", "By direction, the solution came to 4.45 W/(m K) along a, 1.88 along b and 3.39 along c.", "The heat capacity is 4.16 MJ/(m³ K). In displacements as large as classical thermal motion's, the cubic forces are 17% of the harmonic ones. The strongest bonds set that figure, which says little of a loosely held atom. Over all the modes, most of which carry little heat, the phonons' widths are on average 10.7% of their frequencies, and would be 5.9% without four-phonon scattering. Four-phonon collisions make 31% of the scattering of those that carry the heat.", "Half of the heat is carried by phonons below 156 cm⁻¹, and nine tenths below 493, in a spectrum that reaches 781. Half is carried by free paths of over 1.5 nm, in modes that hold 3.1% of the heat capacity. Half is carried by phonons that are faster than 4.1 km/s, and half by those that live longer than 0.37 ps. These medians follow whichever modes still carry the heat, so more scattering can raise them. Those figures are of the mean over directions. In the worst one, half of the heat is carried by modes that hold 0.28% of the heat capacity, and the carriers' velocities have a median component that way of 2.9 km/s, and their lifetimes a median of 0.87 ps. In the best, those are 1.9%, 4.1 km/s and 0.35 ps.", "By frequency, in steps of 100 cm⁻¹ from zero, the shares of the heat are 37, 20, 13, 13, 8, 5 and 4%, with 1% above 700. By branch, counted from the lowest at each wavevector, the first 6 carry 10, 16, 22, 6, 4 and 4%, and the other 24 together 39%.", "These are the 8 modes with the largest shares of the heat on this mesh of 1,050 wavevectors, each with its number of equivalent wavevectors, its frequency, speed and lifetime, and their joint share: branch 3 at q = (1/15, 0, 0), ×2, 76 cm⁻¹, 9.5 km/s, 5.9 ps, 4.2%; branch 3 at q = (0, 1/5, 0), ×2, 59 cm⁻¹, 8.1 km/s, 5.9 ps, 2.6%; branch 3 at q = (1/15, 1/5, 0), ×4, 79 cm⁻¹, 8.8 km/s, 2.5 ps, 2.5%; branch 3 at q = (1/15, 0, 1/7), ×4, 83 cm⁻¹, 8.5 km/s, 2.2 ps, 2.0%; branch 2 at q = (1/15, 1/5, 2/7), ×8, 83 cm⁻¹, 6.7 km/s, 2.0 ps, 1.6%; branch 2 at q = (1/15, 1/5, 1/7), ×8, 68 cm⁻¹, 5.2 km/s, 2.4 ps, 1.4%; branch 3 at q = (1/15, 1/5, 1/7), ×8, 87 cm⁻¹, 7.4 km/s, 1.2 ps, 1.4%; branch 2 at q = (1/15, 0, 1/7), ×4, 59 cm⁻¹, 6.2 km/s, 2.7 ps, 1.3%. The modes nearest Γ also stand for the longer waves that the mesh misses, so their shares, and those of the lowest frequencies, depend on the mesh. The four-phonon rates are sampled at random, so the lifetime and share of a mode that is scattered mostly that way can be far off.", "It would be 47% higher without four-phonon scattering, the same with one isotope of each element, and 1% higher by relaxation times. Tunnelling between modes gives 31% of it, or 1.0 W/(m K), which is left out of the shares of the heat above. Our own correction for the longest sound waves, which phono3py's mesh samples poorly, gives 6% of the conductivity. In grains of 100 nm, whose walls scatter every phonon, it is 3.07 W/(m K), or 95% as much. Of the heat in those grains, tunnelling aside, half is carried below 177 cm⁻¹ and nine tenths below 505, and the lowest three branches carry 44%. With the bulk crystal's tunnelling, the conductivity within such a grain is 4.16 W/(m K) along a, 1.77 along b and 3.28 along c. Tunnelling isn't calculated again for the mean values without four-phonon scattering, with one isotope of each element and in grains, but is held at 1.0 W/(m K).", "By the fitted force constants, the lowest optical mode at Γ is 128 cm⁻¹, moving the atoms mostly along a, with 80% of its kinetic energy on Ge and 20% on O (20% on O2); and the lowest mode of the waves that double the cell, at the zone-boundary point q = (1, 0, 0) ≡ (0, 1, 0), is 54 cm⁻¹, moving the atoms mostly along a, with 50% of its kinetic energy on Ge, 27% on O (16% on O2 and 12% on O1) and 23% on Mg.", "At 600 K its phonons are strongly damped. Heat then also shifts their frequencies, which is left out, and can change the value by a third or more.", "A separate calculation of its harmonic spectrum, by frozen waves, found no imaginary mode at its own wavevectors.", "The remaining notes are on the crystal's structure and ground state.", "The crystal lies 140 meV per atom above another structure of this formula, a measured one (COD 9000963) in space group C2/c."]}, "run_times": {"this_property": ["Drawing of randomly displaced supercells: 2 s on 4 vCPUs (AMD EPYC).", "r²SCAN single point, 132 runs: from 6 s (30 atoms, 2×2×2 k-mesh) to 29 s (50 atoms, 10 k-points) on 4 vCPUs (AMD EPYC), summing to 34 min.", "r²SCAN DFPT permittivity and Born charges with their ground state (10 atoms, 120 k-points, further k-points of its own for the field's response): 8 s on 16 vCPUs (AMD EPYC).", "phono3py and FourPhonon, phonon Boltzmann transport with three-phonon scattering and randomly sampled four-phonon processes, after a fit of force constants to given forces (10 atoms, 1,050 three-phonon q-points): 3.8 min on 16 vCPUs (AMD EPYC).", "Together these used 3.3 vCPU-hours."]}}